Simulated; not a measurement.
{"formula": "MoCrC", "space_group": "P2_1/c", "property": "relaxed structure and formation energy", "method": {"name": "r²SCAN", "program": "dft", "known_error": "On magnetic metals in our tests, it missed measured formation enthalpies by 0.08 eV per atom and volumes by 2% on average. Its competing phases and elements may have used any of our builds. Put on one zero, their energies agreed within 0.13 meV per atom in nine of ten, but about one magnetic run in fifty ended in another state."}, "notes": ["A learned potential took the relaxation's first steps, and DFT finished it. No distortion of lower symmetry was looked for, except any that an order of spins or orbitals brings, so the crystal may be unstable against one.", "The hull is built from a list of measured and predicted phases of these elements, in the same method. Most of those were relaxed by a learned potential and then loosely by DFT, which in a few left the potential's cell as it was.", "In our tests the cohesive energies of 22 transition metals missed by 0.4 eV per atom on average, and a compound carries its elements' errors in proportion.", "The states at the Fermi level are averaged over about 0.1 eV.", "The formation energy is relative to bcc Mo, antiferromagnetic bcc Cr and graphite.", "Our list of phases has no other structure of this formula, so none was compared.", "r²SCAN puts the magnetic metals Cr, Fe and Co too low in energy beside many of their compounds, so one that has been made can seem unstable, most of all where that element is among its competing phases. In our tests, the formation energies of CoSb, Co₂P, Zr₂Co, HfCo₂, FeGe, FeSi and Cr₃Si lay about 0.1 to 0.2 eV per atom above measured ones, but those of Pt's alloys with Cr or Fe (CrPt₃, FePt, FePt₃ and Fe₃Pt) lay about as far below.", "r²SCAN can give a metal moments that are too large, or that the real one lacks, and can choose the wrong order."], "structure": {"cell": {"a": 4.638, "b": 5.109, "c": 7.344, "beta": 127.35}, "sites": [["Mo", "4e", 0.1201, 0.0777, 0.3819], ["Cr", "4e", 0.3677, 0.5747, 0.6175], ["C", "4e", 0.3796, 0.7511, 0.3731]], "relaxed_in": "r²SCAN", "before_relaxation": {"source": "a calculated one from the Alexandria database", "space_group": "P2_1/c", "cell": {"a": 4.589, "b": 5.072, "c": 7.206, "beta": 126.04}, "sites": [["Mo", "4e", 0.1205, 0.0809, 0.3775], ["Cr", "4e", 0.3731, 0.5794, 0.6196], ["C", "4e", 0.3861, 0.7442, 0.3738]]}}, "values": {"formation_energy_eV_per_atom": -0.039, "energy_above_hull_meV_per_atom": 66, "cohesive_energy_eV_per_atom": 5.62, "band_gap_eV": 0.0, "states_at_fermi_level_per_eV_per_atom": 0.64, "unenhanced_sommerfeld_coefficient_mJ_per_K2_per_mol_of_atoms": 1.51, "density_g_per_cm3": 7.68, "volume_Å3_per_atom": 11.53, "magnetic_order": "antiferromagnetic", "kind_of_order_is_decided_in_this_method": true, "net_moment_μB_per_formula_unit": 0.0, "dimensions_of_bonding": 3, "is_polar": false, "nearest_neighbours_Å": {"Cr–C": 2.01, "Mo–C": 2.08}, "neighbours": {"Mo": "3 C (2 at 2.08 and 1 at 2.10 Å), 4 Mo (1 at 2.69, 1 at 2.94 and 2 at 2.98 Å) and 8 Cr at 2.88 to 2.96 Å", "Cr": "3 C (1 at 2.01, 1 at 2.04 and 1 at 2.05 Å), 4 Cr (1 at 2.76, 1 at 2.84 and 2 at 2.99 Å) and 8 Mo at 2.88 to 2.96 Å", "C": "3 Cr (1 at 2.01, 1 at 2.04 and 1 at 2.05 Å) and 3 Mo (2 at 2.08 and 1 at 2.10 Å) [CCr₃Mo₃ octahedron, angles 86 to 95°]"}, "lowest_mixture_of_other_formulas": [{"formula": "MoC", "space_group": "P-6m2", "share_of_atoms": 0.667, "formation_energy_eV_per_atom": -0.159, "structure_is_from": "the Materials Project"}, {"formula": "Cr", "share_of_atoms": 0.333}], "energy_above_that_mixture_meV_per_atom": 66}, "notes_on_the_results": {"notes": ["Through its 3 C, Mo shares an edge with 1 Mo, and corners with 4 Mo (Mo–C–Mo 91 to 178°) and 9 Cr. Through its 3 C, Cr shares an edge with 1 Cr, and corners with 9 Mo and 4 Cr (Cr–C–Cr 95 to 177°)."]}, "run_times": {"relaxation_and_ground_state": ["The learned potential PET-OMat, first guess at the structure, which DFT may not use (12 atoms): 7 s on 4 vCPUs (Intel Xeon).", "r²SCAN single point, 5 runs (12 atoms): from 15 s (336 k-points, light settings) to 51 s (630 k-points, spin-polarised) on 4 vCPUs, summing to 2.9 min.", "r²SCAN single point, 32 runs (spin-polarised): from 9 s (12 atoms, 336 k-points, light settings) to 31 s (24 atoms, 168 k-points, light settings) on 16 vCPUs, summing to 11 min.", "r²SCAN single point (12 atoms, 630 k-points, spin-polarised): 4 s on one H100 GPU.", "r²SCAN relaxation, 5 runs (spin-polarised): from 16 s (12 atoms, 280 k-points, 7 steps) to 51 s (12 atoms, 252 k-points, 8 steps) on 16 vCPUs (AMD EPYC), summing to 2.9 min.", "r²SCAN relaxation, 2 runs (12 atoms, 280 k-points, spin-polarised, 7 steps): 57 s to 8.3 min each on 4 vCPUs (AMD EPYC).", "r²SCAN single point with band energies (12 atoms, 630 k-points, bands at 434 k-points, spin-polarised): 2.2 min on 4 vCPUs (AMD EPYC 9R45).", "Together these used 4.5 vCPU-hours and 4 s of an H100."]}}